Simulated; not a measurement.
{"subject": "Segregation of F as an interstitial to the Σ5 (310)[001] symmetric tilt boundary of NiSi2 (fluorite)", "series": ["Guests as interstitials at the Σ5 (310)[001] symmetric tilt boundary of NiSi2 (fluorite), in which the guest changes", "F as an interstitial at the grain boundaries of NiSi2 (fluorite), in which the boundary changes"], "method": "Plane-wave PAW r²SCAN, at a cutoff of 570 eV, with no spin–orbit coupling, zero-point energy or entropy. The periodic cell has 168 sites and one guest for every 0.92 nm² of the boundary, 10.1 Å from its images. Its size is fixed, and its second boundary, whose atoms are held, is 12.3 Å away. The learned potential PET-MAD proposed forms at the boundary from 66 starts. r²SCAN relaxed 6 of those forms, mostly the likeliest to be lowest. The perfect crystal, in a cell of 96 sites, was searched likewise. The potential also started the guest on the host's sites, with that atom pushed into a hole or onto the face, and in further holes. Forms that DFT found lower from those are included. Throughout, the perfect crystal included, the guest is an added atom. It may prefer another sort of site, which isn't compared here. A guest beside a vacancy wasn't tried, and a large one may lie lower there. Relaxations ran to 0.015 eV/Å, looser than the program's default, on 4 k-points with a Gaussian smearing of 0.25 eV. Each energy is a single point on 28 k-points, at a smearing of 0.15 eV, with a search for lower electronic states, extrapolated to no smearing. In those the program solves a few k-points and interpolates to the rest, which isn't its default, and the search's trials take a coarser mesh. The other cells' meshes are about as dense. The other methods are such single points on r²SCAN's lowest structures, scaled to their own volume of NiSi2: PBEsol (510 eV, lengths × 1.0007) and RPBE (510 eV, lengths × 1.0174). Neighbours are an element's atoms up to 1.25 times as far as its nearest. A segregation energy is a form's energy less that of the guest's lowest form in the perfect crystal, so a negative one means that the boundary binds it. Whether the guest would dissolve or precipitate isn't tested.", "known_errors": "In our tests on 6 cases in conducting compounds, twice the area moved the lowest segregation energy by 0.03 eV on average (3% of the mean size, and at most 0.05 eV), and the change in the work of separation by 0.02 eV on average (2% of the mean size, and at most 0.03 eV). Harder searches on other potentials found a form over 0.05 eV lower, in the bulk or at the boundary, in 1 of 20 random cases, and on the faces in 1 of 20. The wider cells were of NiAl, RuAl and TiN, the searches were in those, ZrN and TaN, and neither had a silicide or an antisite. An added guest in a conducting compound has many forms. ", "lab_check": "Too few measurements could be compared to pass or fail our segregation energies in conducting compounds. Against the only one, a loosely measured free energy in NiAl, r²SCAN bound the guest too strongly, by 438% of the measured size.", "clean_boundary": {"method": "r²SCAN", "crystal": "fluorite", "sigma": 5, "disorientation_deg": 36.87, "energy_J_m2": 0.841, "excess_volume_A": 0.36, "roomiest_hole_radius_A": 2.58, "roomiest_hole_radius_in_the_bulk_A": 2.33, "repeat_in_coincidence_cells": 1, "found_by": "A search of 4,698 trials on interatomic potentials, ranked by the learned PET-MAD, varied the grains' slide, the boundary's number of atoms and its repeat, at the crystal's composition. r²SCAN relaxed the lowest candidates, and this is the lowest of those that ended soundly, or the simplest that ties with it."}, "in_the_perfect_crystal": [{"form": "interstitial", "r²SCAN": {"nearest_site_of_the_clean_cell_A": 2.33, "guest_to_neighbours_A": {"Si": [2.35, 2.35, 2.35, 2.35, 2.35, 2.35, 2.35, 2.35], "Ni": [2.75, 2.75, 2.75, 2.75, 2.75, 2.76]}, "guest_Voronoi_volume_A3": 10.1, "largest_move_of_the_host_A": 0.06, "guest_Bader_charge_e": -0.89}}, {"form": "interstitial", "r²SCAN": {"nearest_site_of_the_clean_cell_A": 1.38, "guest_to_neighbours_A": {"Si": [1.78, 1.78], "Ni": [2.04, 2.53]}, "guest_Voronoi_volume_A3": 12.3, "largest_move_of_the_host_A": 0.53, "guest_Bader_charge_e": -1.0, "above_the_lowest_eV": 0.83}}], "at_the_boundary": [{"form": "interstitial, 1.0 Å from the plane", "such_places_per_nm2": 2.18, "r²SCAN": {"nearest_site_of_the_clean_cell_A": 2.17, "guest_to_neighbours_A": {"Si": [1.69]}, "guest_Voronoi_volume_A3": 14.0, "largest_move_of_the_host_A": 0.49, "guest_Bader_charge_e": -0.92, "segregation_energy_eV": -2.4}}, {"form": "interstitial, 0.6 Å from the plane", "such_places_per_nm2": 2.18, "r²SCAN": {"nearest_site_of_the_clean_cell_A": 2.5, "guest_to_neighbours_A": {"Si": [1.71]}, "guest_Voronoi_volume_A3": 13.6, "largest_move_of_the_host_A": 0.87, "guest_Bader_charge_e": -0.92, "segregation_energy_eV": -1.81}}, {"form": "interstitial, 1.4 Å from the plane", "such_places_per_nm2": 2.18, "r²SCAN": {"nearest_site_of_the_clean_cell_A": 1.49, "guest_to_neighbours_A": {"Si": [1.7], "Ni": [2.2]}, "guest_Voronoi_volume_A3": 15.3, "largest_move_of_the_host_A": 0.5, "guest_Bader_charge_e": -0.93, "segregation_energy_eV": -1.57}}, {"form": "interstitial, on the plane", "such_places_per_nm2": 2.18, "r²SCAN": {"nearest_site_of_the_clean_cell_A": 1.78, "guest_to_neighbours_A": {"Si": [1.73]}, "guest_Voronoi_volume_A3": 12.4, "largest_move_of_the_host_A": 0.61, "guest_Bader_charge_e": -0.95, "segregation_energy_eV": -1.27}}, {"form": "interstitial, 0.2 Å from the plane", "such_places_per_nm2": 2.18, "r²SCAN": {"nearest_site_of_the_clean_cell_A": 1.45, "guest_to_neighbours_A": {"Si": [1.71], "Ni": [2.2]}, "guest_Voronoi_volume_A3": 12.8, "largest_move_of_the_host_A": 0.48, "guest_Bader_charge_e": -0.94, "segregation_energy_eV": -1.14}}, {"form": "interstitial, on the plane", "such_places_per_nm2": 2.18, "r²SCAN": {"nearest_site_of_the_clean_cell_A": 1.33, "guest_to_neighbours_A": {"Si": [1.71, 1.88]}, "guest_Voronoi_volume_A3": 15.0, "largest_move_of_the_host_A": 0.47, "guest_Bader_charge_e": -0.98, "segregation_energy_eV": -1.06}}], "lowest_form": {"segregation_energy_eV": {"r²SCAN": -2.4, "PBEsol": -2.07, "RPBE": -2.13}, "agreement": "The methods agree on the sign. In r²SCAN, PBEsol and RPBE the boundary binds the guest. They span 0.33 eV, or 14% of the largest."}, "cohesion": {"method": "The cell is parted at the weakest cut that was found for the clean boundary (others may be as weak) by 13 Å of vacuum, with a dipole correction, and relaxed. The change in the work of separation is the guest's energy on the faces less that in its lowest form at the boundary (Rice and Wang's measure), so a positive one strengthens it and a negative one embrittles it. This is ideal brittle parting, with no plasticity, and it matters only as far as the guest gathers there. r²SCAN relaxed 5 of the potential's forms on the faces.", "lab_check": "Too few measurements could be compared to pass or fail our changes to cohesion in conducting compounds. r²SCAN had the right sign for 0 of 2 guests that mechanical tests find to strengthen NiAl's boundaries, or for 2 of 2 with the guest left where the cut finds it. No other compound was checked.", "doubts": ["Some of these results are doubtful; see the notes after them."], "with_the_guest_in_its_lowest_form_on_or_just_under_either_face": {"form": "added, in the outermost plane of a face that ends in Si, with an atom of Si pushed out of its site", "r²SCAN": {"site_without_the_guest": {"neighbours": "3 Si at a mean 2.38 Å and 1 Ni at a mean 2.59 Å"}, "guest_to_the_pushed_atom_A": 1.61, "guest_off_that_site_A": 1.99, "guest_to_neighbours_A": {"Si": [1.61]}, "largest_move_of_the_host_but_for_the_pushed_atom_A": 1.04, "guest_Bader_charge_e": -0.89, "change_in_work_function_eV": 0.08, "segregation_energy_eV": -4.16}, "change_in_work_of_separation_eV_per_guest": {"r²SCAN": -1.77, "PBEsol": -1.78, "RPBE": -1.74}, "at_this_coverage": {"r²SCAN": {"J_m2": -0.31, "percent_of_the_clean_work": -12.9}}, "agreement": "The methods agree on the sign. In r²SCAN, PBEsol and RPBE it lowers the work of separation of the boundary. They span 0.04 eV, or 2% of the largest."}, "with_the_guest_left_where_that_cut_finds_it": {"form": "added, 0.3 Å beneath the outermost plane of a face that ends in Si, though open to the vacuum", "r²SCAN": {"guest_to_neighbours_A": {"Si": [1.63]}, "largest_move_of_the_host_A": 0.62, "guest_Bader_charge_e": -0.9, "change_in_work_function_eV": 0.17, "segregation_energy_eV": -3.21}, "change_in_work_of_separation_eV_per_guest": {"r²SCAN": -0.81, "PBEsol": -0.71, "RPBE": -0.9}, "at_this_coverage": {"r²SCAN": {"J_m2": -0.14, "percent_of_the_clean_work": -5.9}}, "agreement": "The methods agree on the sign. In r²SCAN, PBEsol and RPBE it lowers the work of this parting, which isn't the easiest. They span 0.19 eV, or 21% of the largest."}, "notes_on_the_results": {"doubts": ["So its faces are metastable, and the value of a guest that disturbs them is unsure by up to about 0.9 eV."]}}, "structure": {"about": "The lowest form at the boundary, relaxed in r²SCAN, in Å, from the guest outwards. The boundary is normal to z.", "cell": [[5.386, 8.516, 0.0], [-5.386, 8.516, 0.0], [0.0, 0.0, 24.56]], "atoms": "F 0.00 0.00 0.00; Si -0.89 1.43 0.11; Si 1.52 2.13 0.09; Si -1.30 -1.58 1.71; Si 1.39 -1.56 1.71; Ni -0.01 -2.77 0.03; Ni -2.70 0.27 1.00; Ni 0.05 2.20 -1.88; Si -2.72 -0.44 -1.07; Si 2.72 -0.48 -1.05; Si -1.09 -2.04 -1.92; Ni 2.82 0.30 1.00; Si -1.16 0.50 -2.78; Si -1.32 0.95 2.72; Si 1.45 0.57 -2.79; Si 1.42 0.94 2.71; Si 1.42 -2.33 -1.82; Ni 0.06 2.62 1.97; Ni 0.04 -0.75 3.54; Ni 0.22 -1.20 -3.66; Si -1.26 3.97 -1.17; Ni 1.60 4.04 -1.16; Si -4.04 1.96 0.14; Si 1.41 -4.20 1.09; Si -1.27 -4.22 1.20; Si -4.03 -1.54 1.70; Si -1.24 4.33 1.15; Si 1.40 4.37 1.07; Si 4.15 -1.54 1.67; Si -1.34 -4.54 -1.16; Si -3.97 0.57 -2.81; Si -1.14 3.08 -3.66; Si 1.53 3.12 -3.48; Si -3.98 0.96 2.74; Ni 1.66 -4.61 -1.11; Ni -2.66 -3.29 2.72; Si 4.09 0.95 2.77; Ni 2.77 -3.27 2.70; Si 4.21 0.46 -2.79; Si -1.29 -2.42 4.36; Si 1.40 -2.42 4.35; Si -1.29 3.51 3.62; Si 1.40 3.52 3.60; Ni -2.40 -3.67 -2.96; Ni -2.51 1.37 -4.47; Si -1.28 0.14 5.24; Si 1.36 0.13 5.24; Si -1.16 -0.33 -5.32; Ni 2.88 1.37 -4.47; Si -1.10 -2.86 -4.56; Ni -2.64 1.83 4.46; Ni 2.72 1.83 4.47; Si 1.56 -0.34 -5.32; Ni 2.97 -3.68 -2.93; Si 1.58 -2.86 -4.52; Ni 0.03 5.85 0.01; Ni 0.05 -5.85 2.08; Si 1.44 -4.95 3.63; Si -1.32 -4.98 3.68; Si -3.82 -0.34 -5.34; Si 1.52 -5.42 -3.43; Si -4.01 0.14 5.25; Si -1.13 2.24 -6.13; Ni -0.01 -6.38 -1.84; Ni 0.24 3.94 -5.34; Si -1.13 -5.45 -3.65; Si 4.10 0.13 5.25; Si 1.42 6.24 -1.88; Ni 0.07 -4.10 5.30; Si 1.56 2.24 -6.14; Si -1.11 -6.66 0.21; Ni -2.64 -1.56 6.04; Ni 2.74 -1.56 6.04; Si 4.22 -0.33 -5.34; Si -1.07 6.46 -1.93; Si -1.30 2.70 6.14; Si 1.40 2.71 6.15; Ni 0.06 4.40 5.29; Ni 0.20 0.53 -6.97; Ni -2.47 -2.01 -6.25; Ni 0.25 -4.59 -5.32; Ni 0.02 1.02 6.96; Ni 2.90 -2.01 -6.25; Si -1.12 5.64 -4.56; Si 1.58 5.66 -4.54; Si -3.82 2.24 -6.14; Si -1.28 6.09 4.37; Si 1.39 6.09 4.38; Si -1.29 -3.22 6.95; Si 1.42 -3.23 6.96; Si 1.38 -0.69 7.72; Si -1.31 -0.70 7.75; Si -1.10 -3.71 -7.03; Si -1.12 -1.16 -7.93; Si 1.55 -3.71 -7.04; Si 1.55 -1.15 -7.92; Ni 0.20 7.31 -3.70; Ni 0.06 7.76 3.56; Si -1.30 -5.81 6.14; Si 1.41 -5.81 6.14; Si -1.11 4.81 -7.04; Si 1.56 4.81 -7.05; Si -4.00 -0.69 7.72; Ni -2.46 3.10 -7.81; Si 4.07 -0.70 7.75; Si -1.29 5.29 6.94; Si 1.42 5.28 6.94; Si -1.13 -6.27 -6.13; Si -1.16 1.38 -8.66; Si 1.59 1.40 -8.62; Si -3.83 -1.15 -7.92; Ni 2.93 3.10 -7.81; Ni 0.05 -2.35 8.60; Si 1.41 1.89 8.63; Ni -2.60 3.59 7.81; Ni 2.79 3.59 7.81; Si 4.26 -1.15 -7.92; Si -1.25 1.86 8.84; Ni 0.21 -2.83 -8.74; Si -3.80 1.40 -8.62; Si -3.98 1.89 8.63; Ni 2.68 0.12 9.35; Ni -2.71 0.12 9.35; Si 4.23 1.38 -8.66; Ni -2.47 -0.32 -9.60; Si 4.13 1.86 8.84; Ni 2.91 -0.32 -9.59; Ni 0.03 -7.49 6.95; Si -1.17 -4.12 9.48; Si 1.44 -4.02 9.49; Si -1.15 3.98 -9.56; Ni 0.21 5.70 -8.75; Si 1.58 3.98 -9.53; Ni 0.22 2.27 -10.22; Si -1.17 4.39 9.48; Si 1.35 -1.53 10.35; Ni 0.05 6.17 8.59; Si -1.16 -1.26 10.43; Si 1.44 4.50 9.49; Ni 0.20 -7.98 -6.98; Si -1.15 -4.54 -9.56; Si 1.58 -4.54 -9.53; Ni 0.26 2.83 10.44; Si -1.10 -2.05 -10.61; Si 1.54 -2.05 -10.62; Si -4.04 -1.53 10.35; Si 1.52 0.62 -11.11; Ni -1.32 1.00 11.14; Si 1.58 0.98 11.12; Si -1.12 0.60 -11.22; Si 4.23 -1.26 10.43; Si -3.85 -2.05 -10.62; Si -3.86 0.62 -11.11; Si -3.81 0.98 11.12; Ni 0.26 -5.69 10.44; Si -2.43 -3.10 11.22; Ni 4.07 1.00 11.14; Ni 0.22 -6.24 -10.23; Si 4.26 0.60 -11.22; Si 2.96 -3.10 11.22; Ni -2.49 -3.89 -11.30; Ni 2.90 -3.89 -11.30; Ni 0.27 -0.87 -12.27; Si -1.10 6.47 -10.61; Si -1.07 2.95 -12.15; Si 1.39 3.09 -12.08; Si 1.39 -5.43 -12.08; Si -1.07 -5.56 -12.15; Ni 0.27 7.64 -12.27"}, "run_times": ["relaxations with the learned potential PET-MAD, which propose the guest's sites, 4 runs (96 to 168 atoms): 256 to 815 s each on 16 vCPUs (AMD EPYC, Intel Xeon).", "r²SCAN relaxation, 18 runs (96 to 169 atoms): 101 to 525 s each on 8 vCPUs (AMD EPYC, Intel Xeon).", "r²SCAN single point, with a search for lower electronic states, in the DFT code, 3 runs (96 to 97 atoms): 470 to 655 s each on 8 vCPUs (AMD EPYC).", "PBEsol stresses of the perfect crystal, for its lattice, in the DFT code (3 atoms): 6 s on 16 vCPUs (AMD EPYC).", "PBEsol single point, with a search for lower electronic states, in the DFT code, 2 runs (96 to 97 atoms): 281 to 307 s each on 8 vCPUs (AMD EPYC).", "RPBE stresses of the perfect crystal, for its lattice, in the DFT code (3 atoms): 6 s on 16 vCPUs (AMD EPYC).", "RPBE single point, with a search for lower electronic states, in the DFT code, 2 runs (96 to 97 atoms): 262 to 328 s each on 8 vCPUs (AMD EPYC).", "r²SCAN single point, with a search for lower electronic states, in the DFT code, 3 runs (168 to 169 atoms): 841 to 1,513 s each on 16 vCPUs (AMD EPYC, Intel Xeon).", "r²SCAN single point, with a search for lower electronic states, in the DFT code, 7 runs (168 to 169 atoms): 35 to 57 s each on one H200.", "PBEsol single point, with a search for lower electronic states, in the DFT code, 4 runs (168 to 169 atoms): 25 to 32 s each on one H200.", "RPBE single point, with a search for lower electronic states, in the DFT code, 4 runs (168 to 169 atoms): 25 to 42 s each on one H200.", "r²SCAN relaxation, 3 runs (168 to 169 atoms): 13 to 22 s each on one H200.", "r²SCAN relaxation, 5 runs (168 to 169 atoms): 245 to 395 s each on 16 vCPUs (AMD EPYC).", "r²SCAN relaxation, 3 runs (168 to 169 atoms): 16 to 25 s each on one H100.", "PBEsol single point, with a search for lower electronic states, in the DFT code (169 atoms): 35 s on one H100.", "RPBE single point, with a search for lower electronic states, in the DFT code (169 atoms): 34 s on one H100."]}